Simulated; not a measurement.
{"formula": "Ta4NbCr", "space_group": "P4/mmm", "property": "plasma frequency and Fermi velocity", "method": {"name": "r²SCAN", "program": "The DFT code and BoltzTraP2 26.3.1", "known_error": "In our tests on 28 metals, its plasma frequencies missed the measured ones by 13% in the median and were mostly too high, most of all in the magnets Fe and FeSn, at 1.7 and 2.6 times the measured."}, "notes": ["BoltzTraP2 interpolated the bands from 480 irreducible k-points. The sums over the Fermi surface are at 300 K, without spin–orbit coupling. The plasma frequency is Drude's, unscreened. All electrons are taken to have one mean free path λ, which isn't calculated. Correlations that make electrons heavier are left out.", "These are the figures of the magnetic order that is given, and can change much with that order.", "The remaining notes are on the crystal's structure and ground state.", "r²SCAN puts the magnetic metals Cr, Fe and Co too low in energy beside many of their compounds, so one that has been made can seem unstable, most of all where that element is among its competing phases.", "r²SCAN can give a metal moments that are too large, or that the real one lacks, and can choose the wrong order."], "caution": "The crystal's structure or ground state is in some doubt; see the notes after the results.", "structure": {"cell": {"a": 3.214, "c": 9.865}, "sites": [["Ta", "2g", 0, 0, 0.3488], ["Ta", "2h", 0.5, 0.5, 0.1705], ["Nb", "1a", 0, 0, 0], ["Cr", "1d", 0.5, 0.5, 0.5]], "relaxed_in": "r²SCAN", "starting_structure": "a calculated one from the Alexandria database"}, "values": {"plasma_frequency_eV": 6.65, "rms_fermi_velocity_1e5_m_per_s": 5.16, "resistivity_times_mean_free_path_1e-16_ohm_m2": 6.09, "lowest_plasma_frequency_eV": 4.44, "highest_plasma_frequency_eV": 7.51, "resistivity_times_mean_free_path_along_best_axis_1e-16_ohm_m2": 4.75, "resistivity_times_mean_free_path_along_worst_axis_1e-16_ohm_m2": 14.0, "spin_polarisation_of_current_percent": -6}, "ground_state": {"method": "r²SCAN", "program": "dft", "energy_above_hull_meV_per_atom": 61, "magnetic_order": "ferromagnetic", "kind_of_order_is_decided_in_this_method": false}, "notes_on_the_results": {"notes": ["The plasma frequency is 7.51 eV in the ab plane and 4.44 along c, with a root mean square of 6.65.", "The resistivity times λ is 4.75 × 10⁻¹⁶ Ω m² in the ab plane and 14.0 along c, with a harmonic mean of 6.09.", "The mean plasma frequency is 4.55 eV for the majority spin and 4.85 eV for the minority spin, which add in squares. In these sums the two spins have 0.44 and 0.64 states per eV and atom, with root-mean-square velocities of 5.51 and 4.91 × 10⁵ m/s. With one relaxation time, the current's spin polarisation is 6%, in favour of the minority spin.", "The remaining notes are on the crystal's structure and ground state.", "The magnetic order is undecided, since the lowest states are too close to rank with confidence."]}, "run_times": {"this_property": ["r²SCAN single point with band energies (6 atoms, 864 k-points, bands at 84 k-points, spin-polarised): 25 s on 4 vCPUs (AMD EPYC).", "r²SCAN single point with band energies, 4 runs (6 atoms, 864 k-points, spin-polarised): from 14 s (bands at 198 k-points) to 19 s (bands at 320 k-points) on 16 vCPUs (AMD EPYC), summing to 65 s.", "BoltzTraP2, band interpolation and Boltzmann transport, 3 runs (6 atoms, 16 bands): from 9 s (84 irreducible k-points) to 13 s (480 irreducible k-points) on 4 vCPUs (AMD EPYC), summing to 31 s.", "Together these used 21 vCPU-minutes."]}}